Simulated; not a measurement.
{"formula": "Sr2NiIr3Ge4", "space_group": "P-4m2", "property": "magnetic moments under pressure", "method": {"name": "r²SCAN, from cells of slightly less and more volume with the shape and atoms relaxed, at 0 K", "program": "dft", "known_error": "In our tests of r²SCAN on three strongly magnetic metals, the net moment's fall with pressure was within 12% of the measured one in two of them, but three times too small in YFe₂, and in 29 crystals whose d ln m/d ln V was 1 or more, another meta-GGA found no magnetic order in half, and typically differed by a factor of two in the rest."}, "notes": ["The values leave out spin–orbit coupling."], "caution": "The crystal's structure or ground state is in some doubt; see the notes after the results.", "values": {"log_moment_slope_with_log_volume": 2.45, "hydrostatic_bulk_modulus_GPa": 125}, "structure": {"cell": {"a": 4.287, "c": 10.122}, "sites": [["Sr", "2g", 0, 0.5, 0.2492], ["Ni", "1a", 0, 0, 0], ["Ir", "1b", 0.5, 0.5, 0], ["Ir", "2g", 0, 0.5, 0.6273], ["Ge", "1c", 0.5, 0.5, 0.5], ["Ge", "1d", 0, 0, 0.5], ["Ge", "2g", 0, 0.5, 0.8776]], "relaxed_in": "r²SCAN", "starting_structure": "a calculated one from the Alexandria database"}, "ground_state": {"method": "r²SCAN", "program": "dft", "energy_above_hull_meV_per_atom": 86, "magnetic_order": "ferromagnetic", "kind_of_order_is_decided_in_this_method": false}, "notes_on_the_results": {"notes": ["With 2% less and more volume (steps of 0.02 in ln V), and the shape and atoms relaxed, in the same magnetic order, the pressure changes by +2.62 and −2.37 GPa, which is a bulk modulus of 125 GPa. Each 1% of volume changes a by 0.34% and c by 0.33%.", "The integral of the spin density's size, which is 0.06 μB per atom, changes by −5.16% when squeezed and by +4.65% when stretched, so d ln m/d ln V is 2.45. The net moment changes by −0.027 and +0.024 μB per formula unit.", "The remaining notes are on the crystal's structure and ground state.", "The magnetic order is undecided, since the lowest states are too close to rank with confidence. DFT often gives a metal weak moments that the real one lacks, so this one's may not be real."]}, "run_times": {"this_property": ["r²SCAN relaxation in a fixed cell, 7 runs (10 atoms, 486 k-points, spin-polarised): from 22 s (2 steps) to 1.8 min (4 steps) on 16 vCPUs, summing to 5.7 min."]}}